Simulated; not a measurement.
{"formula": "EuRu2Si2", "space_group": "I4/mmm", "property": "surface energy and work function", "of": {"face": "(0 0 1)", "terminations": ["Eu, with Si at 1.37 Å beneath it as cut", "Si, with 2 Ru at 1.09 Å beneath it as cut"]}, "method": {"name": "r²SCAN on a slab", "program": "dft", "known_error": "In our r²SCAN tests on four faces of Fe and Ni, work functions were 0.25 to 1.0 eV too low, and Fe's mean surface energy matched measurement; other magnets' are untested."}, "notes": ["The slab was started in the crystal's magnetic order, and no other was tried at the face.", "The surface stress is rough: in our test on one face of a metal, it went from 0.8 to 1.9 N/m with the mesh and the thickness.", "The moments are sizes, for each element's outermost atoms, however deep those lie. Each is within a sphere whose radius is about 0.4 of its atom's shortest bond, so a change in that bond at the face changes the value by that alone.", "The cut breaks 22.6 Eu–Ru (3.23 Å) and 22.6 Eu–Si (3.28 Å) bonds per nm², for the two new faces together.", "The slab's two sides differ, so its energy and stress are their means, and any pair of numbers is in the order of the terminations.", "The slab is bare and stoichiometric. A learned potential (PET-OMat) chose its cut and starting positions, from which r²SCAN relaxed it, with its middle held. A reconstruction may have been missed, and no other thickness was tried.", "The remaining notes are on the crystal's structure and ground state.", "r²SCAN puts Eu's filled 4f levels too high, which narrows the gap of a compound of divalent Eu or closes it, and its volume can be 5% too small. It also binds trivalent Eu too weakly, by about 0.6 eV for each Eu atom beyond its usual error, in our test against measurement.", "r²SCAN can choose the wrong magnetic order in a metal."], "structure": {"cell": {"a": 4.206, "c": 9.829}, "sites": [["Eu", "2a", 0, 0, 0], ["Ru", "4d", 0, 0.5, 0.25], ["Si", "4e", 0, 0, 0.3604]], "relaxed_in": "r²SCAN", "starting_structure": "a calculated one from the Materials Project", "slab": {"atoms": 15, "thickness_A": 14.7, "surface_cell": {"a": 4.21, "b": 4.21, "gamma": 90.0}}}, "values": {"mean_surface_energy_J_per_m2": 1.36, "work_function_eV": [2.41, 4.86], "mean_tensile_surface_stress_averaged_over_directions_N_per_m": -0.1, "outer_atoms_move_out_from_slab_middle_A": [{"Eu": -0.18}, {"Si": -0.12}], "moment_within_spheres_of_topmost_atoms_μB": [{"Eu": 6.87}, {"Eu": 6.69}], "their_moment_within_spheres_in_the_crystal_μB": [{"Eu": 6.72}, {"Eu": 6.72}]}, "ground_state": {"method": "r²SCAN", "program": "dft", "energy_above_hull_meV_per_atom": 0, "magnetic_order": "ferromagnetic"}, "notes_on_the_results": {"notes": ["Another cut of this face gives 1.31 J/m²."]}, "run_times": {"this_property": ["The learned potential PET-OMat, first guess at the structure, which DFT may not use (5 atoms): 10 s on 4 vCPUs (AMD EPYC).", "The learned potential PET-OMat, screening and relaxations of candidate slabs, 3 runs (at most 96 atoms): from 25 s (1 face) to 89 s (12 faces) on 16 vCPUs, summing to 2.5 min.", "r²SCAN relaxation in a fixed cell, 5 runs (spin-polarised, cell with vacuum): from 47 s (15 atoms, 81 k-points, 5 steps) to 1.8 min (30 atoms, 36 k-points, 4 steps) on 16 vCPUs (Intel Xeon), summing to 7.0 min.", "r²SCAN single point, 8 runs (spin-polarised): from 17 s (5 atoms, 2,873 k-points) to 3.8 min (30 atoms, 78 k-points, cell with vacuum) on 16 vCPUs, summing to 14 min.", "r²SCAN single point, 2 runs (5 atoms, 2,366 k-points, spin-polarised): 1.8 to 3.3 min each on 4 vCPUs (Intel Xeon).", "Together these used 6.7 vCPU-hours.", "These runs were for 5 cuts of its faces together."]}}